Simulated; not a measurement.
{"formula": "YAgSn2Se4", "space_group": "P2/m", "property": "orbital make-up of the electronic states", "method": {"name": "r²SCAN+rVV10, with Löwdin's projections of the states", "program": "our DFT code", "known_error": "In our tests on 61 crystals, our DFT code and VASP agreed within 0.05 eV on a centre and 1 point on a share nine times in ten, but another choice of orbitals often changes a share by 10 to 60% of itself, and typically moves a centre by 0.1 eV, or by 0.3 for an early metal's d and 0.7 for a metal's p."}, "notes": ["Our DFT code projects the states on free atoms' orbitals, made orthogonal by Löwdin's method, and our own script averages over energy, so counts and shares are approximate.", "A shell's centre is the mean energy of the middle 80% of its filled states, over all its element's atoms, and its marks are the means around their 10% and 90% points. Its count includes its share of the bonds, so a formally empty shell has one too.", "Energies are from the valence-band top, and states are counted down to −12 eV, or −17 for Y 4d, Sn 5s, Sn 5p and Se 4p. A shell may have gaps between its marks, so its centre is a mean and needn't be a level. Weight in a distant band can pull a mark far out, and the centre too.", "The shares of the highest filled and the lowest empty state are means over any states that are degenerate with them. Those within 0.3 eV can differ, since a flatter band nearby can outweigh that state.", "The rest of the states lies in shells that aren't named, such as most elements' outer s, or in no orbital, as between the atoms. Most metals' empty p shells aren't projected on, so their neighbours' counts and shares take in part of that weight.", "The d shell of Y is wide enough to take in part of the neighbours' states, so its weight in the filled states can be too high.", "These states are calculated without spin–orbit coupling, which would split Se 4p and Sn 5p.", "The remaining notes are on the crystal's structure and ground state.", "r²SCAN+rVV10 puts Cu's and Ag's filled d levels too high, so such a compound's gap is typically 0.6 to 1.1 eV too narrow, and can close."], "structure": {"cell": {"a": 7.089, "b": 4.146, "c": 7.337, "beta": 109.34}, "sites": [["Ag", "1a", 0, 0, 0], ["Y", "1e", 0.5, 0.5, 0], ["Sn", "1f", 0, 0.5, 0.5], ["Sn", "1g", 0.5, 0, 0.5], ["Se", "2m", 0.259, 0, 0.7625], ["Se", "2n", 0.2474, 0.5, 0.2353]], "relaxed_in": "r²SCAN+rVV10", "starting_structure": "a calculated one from the Alexandria database"}, "values": {"filled_shells": {"Ag 4d": {"electrons_per_atom": 9.9, "centre_eV": -3.96, "lower_mark_eV": -4.8, "upper_mark_eV": -2.5}, "Y 4d": {"electrons_per_atom": 1.8, "centre_eV": null, "lower_mark_eV": null, "upper_mark_eV": -1.4}, "Sn 5s": {"electrons_per_atom": 1.9, "centre_eV": -6.27, "lower_mark_eV": -9.1, "upper_mark_eV": -1.2}, "Sn 5p": {"electrons_per_atom": 1.7, "centre_eV": null, "lower_mark_eV": null, "upper_mark_eV": -2.1}, "Se 4p": {"electrons_per_atom": 4.7, "centre_eV": -3.55, "lower_mark_eV": -6.0, "upper_mark_eV": -1.5}}, "shares_within_0.3_eV_of_the_valence_band_top_percent": {"Se 4p": 55, "Sn 5s": 22, "Ag 4d": 9, "Y 4d": 8, "Sn 5p": 4, "the rest": 3}, "shares_within_0.3_eV_of_the_conduction_band_bottom_percent": {"Y 4d": 58, "Sn 5p": 15, "Se 4p": 9, "the rest": 17}, "shares_of_the_highest_filled_state_percent": {"Se 4p": 61, "Sn 5s": 21, "Ag 4d": 11, "Sn 5p": 3, "the rest": 4}, "shares_of_the_lowest_empty_state_percent": {"Y 4d": 34, "Sn 5p": 33, "Se 4p": 5, "the rest": 29}}, "ground_state": {"method": "r²SCAN+rVV10", "program": "our DFT code", "energy_above_hull_meV_per_atom": 87, "magnetic_order": "none"}, "notes_on_the_results": {"notes": ["Part of Y 4d lies far down, among the s bands, which pull its lower mark down to −12.5 eV, and can pull its centre too, which comes out at −4.44 eV, so neither is given as a value.", "Part of Sn 5p lies far down, among the s bands, which pull its lower mark down to −13.4 eV, and can pull its centre too, which comes out at −5.10 eV, so neither is given as a value."]}, "run_times": {"this_property": ["Our DFT code, r²SCAN+rVV10 single point with density of states (8 atoms, 175 k-points, 1,008-point k-mesh for the density of states): 26 s on 16 vCPUs (AMD EPYC)."]}}